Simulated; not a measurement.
{"formula": "CoF3", "space_group": "C2/m", "property": "effective masses", "method": {"name": "r²SCAN+U+rVV10 without spin–orbit coupling or phonons, as the bare bands' conductivity masses, averaged over each edge's carriers at 300 K", "program": "The DFT code and BoltzTraP2 26.3.1"}, "notes": ["The layers lie in the ab plane.", "A carrier's mass is the harmonic mean over directions.", "The distance to the next band is the least at one k-point, among the states within 0.1 eV of the edge.", "The moments are held in their order, which a real crystal may have lost at 300 K. Another order, even of nearly the same energy, can halve or double a heavy mass.", "Values are capped at 50 mₑ. A heavier mass is only rough, and the interpolation's noise can make it far too light.", "These masses can depend strongly on the U, and with the same U two codes differed by a quarter in one of our tests. Real carriers in such a crystal may hop as small polarons, which are left out.", "The remaining notes are on the crystal's structure and ground state.", "In our tests on five chlorides and bromides, the gap in r²SCAN with a U was up to 1.5 eV too narrow. We have tested no fluoride, whose gap may be several eV too narrow.", "r²SCAN+U+rVV10 can choose the wrong magnetic order, or give one to a crystal that really has none."], "caution": "Some of these results are doubtful; see the notes after them.", "values": {"electron_mass_mₑ": "over 50", "electron_masses_by_direction_mₑ": {"at 3° from a": "over 50", "along b": "over 50", "at 3° from the normal to the ab plane": "over 50"}, "electron_mass_within_layers_mₑ": "over 50", "electron_density_of_states_mass_mₑ": 37, "effective_density_of_conduction_states_at_300_K_per_cm3": 5.7e+21, "distance_to_the_next_conduction_band_of_its_spin_eV": 0.04, "hole_mass_mₑ": 16, "hole_masses_by_direction_mₑ": {"along b": 12, "at 4° from c": 14, "at 4° from the normal to the bc plane": 32}, "hole_mass_within_layers_mₑ": 17, "hole_density_of_states_mass_mₑ": 21, "effective_density_of_valence_states_at_300_K_per_cm3": 2.4e+21, "distance_to_the_next_valence_band_of_its_spin_eV": 0.0}, "structure": {"cell": {"a": 5.005, "b": 9.286, "c": 4.602, "beta": 108.32}, "sites": [["Co", "4g", 0, 0.1583, 0], ["F", "4i", 0.2024, 0, 0.239], ["F", "8j", 0.2393, 0.1852, 0.7704]], "relaxed_in": "r²SCAN+U+rVV10 (U = 2.3 eV on Co)", "starting_structure": "a calculated one from the Open Quantum Materials Database"}, "ground_state": {"method": "r²SCAN+U+rVV10", "program": "dft", "energy_above_hull_meV_per_atom": 91, "magnetic_order": "antiferromagnetic"}, "notes_on_the_results": {"notes": ["Electrons: 180 mₑ at 3° from a, 210 along b and 420 at 3° from the normal to the ab plane, with a harmonic mean of 230. Within the layers the mass runs from 180 mₑ along a to 210 along b, with a harmonic mean of 190. Their density-of-states mass, with all bands and valleys, is 37.2 mₑ. At the edge's own wavevector, the next band of its spin lies 0.12 eV higher. Among the states within 0.1 eV of the edge, that vertical distance falls to about 0.04 eV.", "The magnetic cell is twice as large as the crystal's primitive cell. That folds the bands, so the next band can be the same one, brought from another wavevector.", "The remaining notes are on the crystal's structure and ground state.", "The crystal lies 91 meV per atom above another structure of this formula, in space group C2/c."], "on_the_method": {"known_error": "We have no test on magnets or on bands as narrow as its electrons' and holes', whose masses depend strongly on the functional and the U, and whose real carriers often hop as small polarons."}}, "run_times": {"this_property": ["r²SCAN+U+rVV10 single point with band energies, 6 runs (16 atoms, 176 k-points, spin-polarised): from 12 s (bands at 2 k-points) to 39 s (bands at 320 k-points) on 16 vCPUs (AMD EPYC), summing to 2.5 min.", "BoltzTraP2, band interpolation and Boltzmann transport (16 atoms, 20 bands, 377 irreducible k-points): 16 s on 4 vCPUs (AMD EPYC).", "Together these used 41 vCPU-minutes."]}}